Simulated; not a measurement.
{"formula": "PtSnSe", "space_group": "Pca2_1", "property": "point defect", "of": {"defect": "P on Se's site"}, "method": {"name": "HSE06 supercell at one k-point, with the atoms held where r²SCAN left them after a search in PBEsol, and corrected for its size", "program": "VASP 6.6.1, with our DFT code for the band gap and the permittivities, and pydefect 0.10.1 for the correction", "known_error": "Only two deep acceptors' levels were checked, which were 0.06 and 0.13 eV deeper than measured."}, "notes": ["Charges from +1 to −1 were calculated, in a supercell of 48 atoms whose images lie 10.9 Å apart. There, at one mean-value k-point, away from Γ, VASP relaxed eight defect structures with PBEsol, and then, with r²SCAN, the best at each charge that the defect held. A relaxation stops, often at its first step in the second functional, once it is predicted to gain under 4 meV more in the first or 8 meV in the second, and that gain is counted. One that runs out of steps may have up to 50 meV left. The size correction (after Kumagai and Oba) uses a static permittivity of 25 to 29 by axis.", "This method can miss carriers that trap themselves on low-spin Co in its oxides, so it may miss one on Pt here, and a shallow level may in truth be deep.", "Only the nearest neighbours are listed, so longer bonds may be left out.", "A shallow level's depth isn't the hybrid's own, since the model takes its mass and permittivity from the study in r²SCAN."], "caution": "Some of these results are doubtful; see the notes after them.", "values": {"host_band_gap_eV": 0.64, "stable_charges": [0, -1], "transition_levels": [{"charges": "0/-1", "above_valence_band_eV": 0.0, "below_conduction_band_eV": 0.64, "kind": "shallow acceptor"}]}, "structure": {"cell": {"a": 6.319, "b": 6.335, "c": 6.297}, "sites": [["Pt", "4a", 0.0009, 0.2457, 0], ["Sn", "4a", 0.1207, 0.6276, 0.1201], ["Se", "4a", 0.1223, 0.1286, 0.3783]], "relaxed_in": "r²SCAN", "starting_structure": "a calculated one from the Materials Cloud three-dimensional crystals database, as copied in the data set Massive Atomic Diversity"}, "ground_state": {"method": "r²SCAN", "program": "our DFT code", "energy_above_hull_meV_per_atom": 0, "magnetic_order": "none"}, "notes_on_the_results": {"notes": ["VASP then ran HSE06 on two of the defect's structures and on the perfect cell, with the atoms held. Those are the states that were stable in r²SCAN or might become so, and the hybrid hasn't tested any other charge. The valence-band top is the perfect cell's highest level, moved by r²SCAN's step from its k-point to the true top, and the gap of 0.6 eV is HSE06's by our DFT code. These values leave out spin–orbit coupling, which hardly changes the ground state's gap.", "As the Fermi level rises through the gap, the defect's charge goes from 0 to −1. (0/−1) is shallow: no deeper state of its hole was found, and a hydrogen-like model with a calculated band mass of 0.34 free-electron masses binds it by under 0.01 eV. No positive state was found to be stable in the gap.", "Counting from the valence-band top, the study from r²SCAN's energies, in the same gap, has (0/−1) shallow, under 0.01 eV from the valence-band top by a hydrogen-like model.", "At a charge of −1, it has 3 Pt at 2.48 to 2.51 Å and 1 Sn at 2.56 Å, where Se had 3 Pt at 2.61 Å and 1 Sn at 2.66 Å.", "In HSE06 some of the charge is in a band at a charge of 0, so that state is left out.", "These further numbers aren't settled. A state at a charge of 0 isn't counted, since some of the charge is in a band. If it is counted, then by HSE06's own states, at 0 and −1, (0/−1) lies 0.02 eV above the valence-band top. The energy of so spread a hole depends on the cell. At its one k-point, the perfect crystal's highest filled level lies 0.37 eV below the valence-band top, and the hole gains up to 0.13 eV by exchange with itself.", "The remaining notes are on the crystal's structure and ground state.", "In r²SCAN, a gap as narrow as this crystal's is often half the real one, or less."]}, "run_times": {"this_property": ["Our DFT code, r²SCAN single point (12 atoms, 36 k-points): 12 s on 4 vCPUs (AMD EPYC).", "Our DFT code, HSE06 single point with band energies, 2 runs (12 atoms, 54 k-points): 1.8 min (bands at 1 k-point) and 2.9 min (bands at 6 k-points) on 16 vCPUs (AMD EPYC).", "Our DFT code, HSE06 single point (12 atoms, 54 k-points): 75 s on 16 vCPUs (AMD EPYC).", "Our DFT code, r²SCAN single point with band energies (12 atoms, 5×5×5 k-mesh, bands at 4 k-points): 19 s on 4 vCPUs (AMD EPYC).", "Our DFT code, r²SCAN DFPT Γ-point phonons, permittivity and Born charges with their ground state (12 atoms, 150 k-points, 576-point k-mesh for the density and further k-points of its own for the field's response): 5.6 min on 16 vCPUs (AMD EPYC).", "pydefect, finite-size charge corrections, 8 runs: 2 to 3 s each on 4 vCPUs, summing to 17 s.", "Its runs, timed or not, include those on the perfect crystal, and the semilocal search for the defect's structures."]}}